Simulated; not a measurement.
{"property": "adsorption energy", "adsorbate": "Mo(CO)6", "adsorbate_name": "hexacarbonylmolybdenum", "adsorbate_formula": "C6MoO6", "surface": "amorphous SiO₂ with 4.1 OH per nm²", "series": ["Adsorption of the metal carbonyls on amorphous SiO₂ with 4.1 OH per nm², changing the metal", "Adsorption of compounds of Mo on amorphous SiO₂ with 4.1 OH per nm², changing the ligands", "Adsorption of Mo(CO)6 on hydroxylated amorphous oxides, changing the oxide", "Adsorption of Mo(CO)6 on hydroxylated SiO₂, changing its form and face", "Adsorption of Mo(CO)6 on the metals, nitrides and oxides that meet in selective deposition, changing the surface", "Adsorption of Mo(CO)6 on amorphous SiO₂, changing how the surface is ended"], "definition": "The energy of the slab with one adsorbate, less those of the relaxed clean slab and the free adsorbate, so that a negative one means binding. It has no zero-point, thermal or spin–orbit term.", "method": "Plane-wave PAW DFT, with a dipole correction and Gaussian smearing of 0.01 eV, extrapolated to none. r²SCAN+rVV10 relaxed the slabs at a cutoff of 570 eV with the Γ point. rev-vdW-DF2, RPBE-D3, HSE06-D3 and ωB97M-V are self-consistent single points on those structures, at 510 eV (570 for ωB97M-V). D3 is the dftd3 library's, with zero damping for RPBE and Becke–Johnson damping for HSE06. The free adsorbate is in a box, at Γ, relaxed from a conformer that the learned potential OrbMol chose. The DFT code's cutoffs are the middle of a smooth edge, and its single points have its search for lower electronic states. The slab's runs have no spin, and that with the adsorbate was tested for a magnetic state.", "slab": "The slab was cut from a glass that the learned potential PET-MAD-S 1.6 quenched from the melt, and that r²SCAN+rVV10 relaxed to zero stress. Its lower part is held, and the cut bonds there are capped with H or OH. That potential chose which silanols to condense, and annealed the top, and r²SCAN+rVV10 then chose among several forms. Its cell has 60 O, 29 Si and 12 H, and one adsorbate on one side, which is 0.69 per nm².", "search": "The learned potential PET-MAD with D3 and another learned potential proposed poses from 240 starts and 54 further moves. DFT took a few steps in 10 trials, and went on to relax 5. The search was for the whole molecule, and didn't look for its reactions, whose products may lie much lower. Starts were put in contact, so a barrier may lie between the gas and a structure here.", "known_errors": "Against 14 measured energies of small molecules on hydroxylated silica, r²SCAN+rVV10 failed our check. It missed them by 0.51 eV on average (95% of their mean), mostly binding too strongly, and changes between like cases by 0.30 eV (326%). The other methods' errors in the energies were 83% in rev-vdW-DF2, 78% in RPBE-D3, 101% in HSE06-D3 and 93% in ωB97M-V. All but one of those cases set a powder against the best site of a small patch of glass, which has deep hollows and strained Si. They leave out additions across a Si–O bond, by a rule made after the first results. On quartz, the one crystal, r²SCAN+rVV10's error was 5%. None of those adsorbates had Mo. In 76 adsorptions of molecules on silicon and, less often, its oxide and nitride, mostly weak ones, the mean differences from our values corrected to CCSD(T) were 8% (0.05 eV) for r²SCAN+rVV10, 10% for rev-vdW-DF2, 12% for ωB97M-V, 15% for RPBE-D3 and 17% for HSE06-D3. In 70 random cases, two searches that were at least as thorough as this one differed by over 0.05 eV in five (by up to 1.2 eV, or about 50%), and in a sixth only one of them found a minimum with the molecule whole. So a lower structure is missed in a few per cent or more. In 25 cases, 1.3 to 2 times the area moved the energy by 0.02 eV on average (1%), and 0.19 at most. In 27 cases on nine crystalline faces, a slab half as thick again moved it by 0.01 eV on average (1%) and 0.08 at most, but on rutile TiO₂(110) the thickness moved it by up to 0.3 eV (12%). ", "notes": ["This is one patch of 1.5 nm² of one glass, whose sites differ from each other and from other patches'. It has strained small rings, and hollows about 5 Å deep.", "The energies here count from a higher, metastable form."], "adsorption_energy_eV": {"r²SCAN+rVV10": -0.76, "rev-vdW-DF2": -0.64, "RPBE-D3": -0.71, "HSE06-D3": -0.89, "ωB97M-V": -0.78}, "agreement": "The 5 functionals agree on the sign. They span 0.25 eV, or 33% of r²SCAN+rVV10's value.", "log10_of_the_desorption_rate_per_s": {"about": "Only an estimate, which takes the binding energy for the barrier. Its prefactor of 1e16 per second is assumed, and could be off by two or three powers of ten. Each 0.1 eV of error in the energy is about another, and r²SCAN+rVV10 mostly binds too strongly, so the true rate is probably higher, and may lie outside the range. A reaction may come first.", "150 °C": {"r²SCAN+rVV10": 7, "range_over_the_functionals": [5, 8]}, "300 °C": {"r²SCAN+rVV10": 9, "range_over_the_functionals": [8, 10]}}, "in_r²SCAN+rVV10": {"geometry": {"about": "A bond here is a distance within 0.4 Å of the sum of two covalent radii, or 0.3 Å with H.", "binding": "No atom of it is within bonding distance of the surface. It accepts 2 hydrogen bonds.", "hydrogen_bonds_ang": [{"surface O–H···O": 1.9}, {"surface O–H···O": 2.18}], "height_of_its_lowest_O_over_the_outermost_O_ang": -2.3, "its_most_changed_bonds_free_and_adsorbed_ang": {"Mo–C": [[2.054, 1.998], [2.054, 2.09], [2.054, 2.073], [2.054, 2.073]], "C–O": [[1.141, 1.161], [1.141, 1.136], [1.141, 1.137], [1.141, 1.139]]}, "largest_move_in_the_slab_but_for_H_ang": {"O": 0.23}, "shortest_distance_to_its_periodic_images_ang": 6.12}, "parts_of_the_energy_eV": {"straining_the_slab": 0.15, "straining_the_adsorbate": 0.07, "between_its_periodic_images_without_the_slab": 0.0, "joining_the_two_in_those_shapes": -0.98}, "rVV10's_term_within_the_whole_eV": -0.51, "bader_charges_e": {"net_on_the_adsorbate's_atoms": 0.0, "at_its_closest_bonds_before_and_after": {"surface H (which had bonds to 1 O)": [0.62, 0.64], "adsorbate O (which had bonds to 1 C)": [-1.18, -1.24]}}, "dipole_of_the_free_adsorbate_debye": 0.0, "shift_of_the_vacuum_level_on_adsorption_eV": 0.09, "other_relaxed_structures": [{"binding": "No atom of it is within bonding distance of the surface. It accepts 1 hydrogen bond.", "energy_from_the_same_zero_eV": -0.75}, {"binding": "No atom of it is within bonding distance of the surface, and it has no ordinary hydrogen bond.", "energy_from_the_same_zero_eV": -0.47}], "structure": {"about": "In Å, from the slab's nearest atom, with z along the outward normal.", "cell_ang": [[12.048, 0.0, 0.0], [-0.184, 12.041, 0.0], [0.0, 0.0, 32.0]], "adsorbate": ["Mo 4.09 -0.35 1.07", "C 4.84 -0.13 -0.85", "O 5.19 0.05 -1.91", "C 3.52 1.62 1.03", "O 3.20 2.72 1.07", "C 5.91 0.24 1.92", "O 6.88 0.55 2.41", "C 2.35 -0.98 0.32", "O 1.32 -1.36 -0.08", "C 4.66 -2.33 1.30", "O 4.90 -3.42 1.51", "C 3.26 -0.46 2.94", "O 2.77 -0.51 3.97"], "nearest_atoms_of_the_slab": ["H 0.00 0.00 0.00", "H 0.00 -3.08 0.17", "H 7.92 -0.98 0.26", "O -0.67 0.70 0.05", "O 6.58 -3.95 -0.85", "O 2.58 4.86 -0.91", "O 7.48 -1.92 -2.25", "O -0.40 -3.92 -0.05", "O 7.63 -1.91 0.39", "O 0.42 3.13 -0.37", "O 8.68 0.42 -0.19", "Si 1.47 3.80 -1.41", "O 2.27 2.50 -2.03", "O 4.44 2.37 -4.20", "O 1.99 -0.09 -3.12", "O 8.24 1.38 -2.63", "O 5.07 -6.02 -0.85", "H 9.59 0.30 0.13", "O 7.36 2.67 -0.42", "O -1.01 -2.83 -2.38", "Si 7.74 -2.83 -0.91", "Si 8.53 1.78 -1.07", "O 2.25 -2.74 -3.56", "O 6.71 3.34 -3.29", "Si 6.46 -5.45 -1.41"]}}, "orbital_levels_from_the_vacuum_eV": {"about": "A thin slab's edges differ from a thick crystal's, and may be those of either face. An empty level within 1.2 eV of the vacuum is left out.", "r²SCAN+rVV10": {"clean_slab_over_the_whole_zone": {"highest_filled": -8.15, "lowest_empty": -1.94}, "free_adsorbate": {"highest_filled": -6.56, "lowest_empty": -2.65}, "with_the_adsorbate_on_the_mesh": {"highest_filled": -6.66, "lowest_empty": -3.0, "shares_of_those_on_the_adsorbate": [0.99, 0.98]}}, "HSE06": {"clean_slab_over_the_whole_zone": {"highest_filled": -9.09, "lowest_empty": -1.75}, "free_adsorbate": {"highest_filled": -6.91, "lowest_empty": -2.27}, "with_the_adsorbate_on_the_mesh": {"highest_filled": -6.99, "lowest_empty": -2.59, "shares_of_those_on_the_adsorbate": [0.99, 0.97]}}}, "runs_below": "They are those on the slab with its adsorbate, and any that ran out of memory. The references' had like inputs, and are left out with their warnings. The first steps were stopped after six on purpose, which the DFT code can call a failure.", "run_times": ["relaxations with a learned potential, and not DFT (114 atoms): 64 s on one shared H100.", "search for poses with the learned potential PET-MAD-S 1.6.0 and D3 (114 atoms): 1,995 s on 16 vCPUs (AMD EPYC).", "r²SCAN+rVV10 first steps from several poses in the DFT code, 3 runs (114 atoms): 143 to 210 s each on 8 vCPUs (AMD EPYC).", "r²SCAN+rVV10 relaxation, 5 runs (114 atoms): 178 to 304 s each on 8 vCPUs (AMD EPYC).", "r²SCAN+rVV10 single point, 3 runs (114 atoms): 129 to 164 s each on 8 vCPUs (AMD EPYC).", "rev-vdW-DF2 and RPBE single points (114 atoms): 55 s on 8 vCPUs (Intel Xeon).", "HSE06 single point (114 atoms): 20 s on one H200.", "ωB97M-V single point (114 atoms): 23 s on one H200."]}